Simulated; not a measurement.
{"formula": "MnSiF6", "space_group": "P2_1/c", "property": "altermagnetism and spin splitting", "method": {"name": "r²SCAN+U (U = 1.7 eV on Mn)", "program": "dft", "known_error": "Its classing of a given order agreed with a second analysis for all 137 antiferromagnets in our tests, and r²SCAN overstated the largest splitting by 40% in the one metal that we set against photoemission (Yang et al., arXiv:2405.12575)."}, "notes": ["These values belong to the calculated collinear order, which may well not be the real one, and another order would have others.", "The remaining notes are on the crystal's structure and ground state.", "In our tests on five chlorides and bromides, the gap in r²SCAN with a U was up to 1.5 eV too narrow. We have tested no fluoride, whose gap may be several eV too narrow.", "r²SCAN+U can choose the wrong magnetic order, or give one to a crystal that really has none."], "caution": "The crystal's structure or ground state is in some doubt; see the notes after the results.", "values": {"is_altermagnet": true, "largest_spin_moment_within_a_sphere_μB": 4.3, "wave_type": "d", "mean_splitting_in_the_top_1_eV_of_filled_states_eV": 0.002, "mean_splitting_in_the_bottom_1_eV_of_empty_states_eV": 0.001, "largest_splitting_in_those_filled_states_eV": 0.01, "is_clearly_below_other_sorts_of_order": false, "best_other_order_less_best_altermagnet_meV_per_magnetic_atom": 0.0}, "structure": {"cell": {"a": 5.069, "b": 5.28, "c": 8.896, "beta": 124.5}, "sites": [["Mn", "2a", 0, 0, 0], ["Si", "2d", 0.5, 0, 0.5], ["F", "4e", 0.1777, 0.172, 0.4492], ["F", "4e", 0.2851, 0.7306, 0.4506], ["F", "4e", 0.3819, 0.0206, 0.2802]], "relaxed_in": "r²SCAN+U (U = 1.7 eV on Mn)", "starting_structure": "a calculated one from the Alexandria database"}, "ground_state": {"method": "r²SCAN+U", "program": "dft", "energy_above_hull_meV_per_atom": 0, "magnetic_order": "antiferromagnetic", "kind_of_order_is_decided_in_this_method": false}, "notes_on_the_results": {"notes": ["In the calculated order, spins are parallel out to 5.07 Å, and opposed in all of the Mn–Mn pairs at 5.17 Å and in all at 5.19 Å. The real crystal's pattern can be another.", "It is an altermagnet, of d-wave type. No translation or inversion takes one spin's atoms to the other's, but a twofold screw rotation does. So the two spins' bands are split, with a sign that changes across two surfaces through Γ. Of the orders that were searched, the best that isn't an altermagnet lies within 0.5 meV per Mn of it, which is too close to rank. That compares the best order of each sort on the structure and k-points of the search's rougher runs, and so leaves out what each gains by relaxing. The two oppose about the same shares of the near pairs of spins, so a list of orders by those shares may show them as one. An order that alternates from cell to cell is no altermagnet. For each of the 7 distinct ways to double the cell, the one that is most like this order was also run, with no atom moved from this order's own relaxed structure. The lowest of those, which alternates across the (1 1 −1) planes, lies within 0.5 meV per Mn of it, which is too close to rank. The energy that is given for the best other order counts the lowest of the doubled cells too.", "The splittings leave out spin–orbit coupling, and are between each band and the same band of the other spin at its k-point. A mean splitting is over a mesh of 1,009 k-points that is skewed to keep off the planes where symmetry allows no splitting. The largest splitting found in the top 1 eV of the filled states is 0.010 eV, between −0.10 and −0.09 eV from the valence top, at a point near k = (0.16, 0.31, 0.31). Bands are paired in order of energy, which understates a splitting where they cross. Here k is in the reciprocal axes of the conventional cell.", "The remaining notes are on the crystal's structure and ground state.", "The magnetic order is undecided, since the lowest states are too close to rank with confidence.", "The gap depends on the order: in r²SCAN+U and on the same k-points, another state, with a net moment of 5.0 μB per formula unit, has a gap that is 0.33 eV narrower."]}, "run_times": {"this_property": ["r²SCAN+U single point with band energies, 2 runs (16 atoms, 200 k-points, bands at 252 k-points, spin-polarised): 25 to 29 s each on 16 vCPUs (AMD EPYC).", "r²SCAN+U single point, 8 runs (spin-polarised): from 12 s (16 atoms, 128 k-points) to 22 s (32 atoms, 64 k-points) on 16 vCPUs (AMD EPYC), summing to 2.4 min.", "Together these used 53 vCPU-minutes."]}}